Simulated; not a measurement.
{"formula": "Sr2CeThP4", "space_group": "P2/m", "property": "relaxed structure and formation energy", "method": {"name": "r²SCAN+rVV10", "program": "our DFT code", "known_error": "On compounds with a large volume per atom in our tests, it missed measured formation enthalpies by 0.06 eV per atom and volumes by 1.7% on average. Its competing phases and elements may have used any of our builds. Put on one zero, their energies agreed within 0.13 meV per atom in nine of ten, but about one magnetic run in fifty ended in another state."}, "notes": ["A learned potential took the relaxation's first steps, and DFT finished it. No distortion of lower symmetry was looked for, except any that an order of spins or orbitals brings, so the crystal may be unstable against one.", "The values with spin–orbit coupling rest on a further run, with no atom moved. All the others leave it out. In our tests on ThN and ThTe, the coupling raised the formation energy by 0.01 eV per atom in our DFT code, but by 0.06 and 0.03 in VASP.", "The hull is built from a list of measured and predicted phases of these elements, in the same method. Most of those were relaxed by a learned potential and then loosely by DFT, which in a few left the potential's cell as it was.", "In our tests the cohesive energies of Th to Cm missed by up to 1 eV per atom.", "A label such as Sr1 counts that element's sites, in the structure's order.", "Our list of phases has no other structure of this formula, so none was compared.", "r²SCAN leaves the 4f electron of trivalent Ce at the Fermi level, which can make an insulator a metal. A partly filled 4f shell has several states in r²SCAN, and a calculation can end in one that is up to 0.1 eV per atom above the lowest.", "Thorium has no stable isotope, so this crystal is radioactive."], "caution": "Some of these results are doubtful; see the notes after them.", "values": {"formation_energy_eV_per_atom": -1.563, "energy_above_hull_meV_per_atom": 2, "cohesive_energy_eV_per_atom": 5.16, "band_gap_eV": 0.77, "gap_is_direct": false, "least_direct_gap_eV": 0.83, "density_g_per_cm3": 5.16, "volume_Å3_per_atom": 26.99, "magnetic_order": "none", "formation_energy_with_spin_orbit_eV_per_atom": -1.567, "band_gap_with_spin_orbit_eV": 0.69, "least_direct_gap_with_spin_orbit_eV": 0.75, "dimensions_of_bonding": 3, "is_polar": false, "nearest_neighbours_Å": {"Ce–P": 2.87, "Th–P": 2.91, "Sr–P": 3.1}, "neighbours": {"Sr1": "6 P at 3.10 Å [SrP₆ octahedron, angles 85 to 95°]", "Sr2": "6 P at 3.13 Å [SrP₆ octahedron, angles 85 to 95°]", "Ce": "6 P (4 at 2.87 and 2 at 2.88 Å) [CeP₆ octahedron, angles 85 to 95°]", "Th": "6 P at 2.91 Å [ThP₆ octahedron, angles 85 to 95°]", "P1": "2 Ce at 2.87 Å, 1 Th at 2.91 Å and 3 Sr (1 at 3.10 and 2 at 3.13 Å)", "P2": "1 Ce at 2.88 Å, 2 Th at 2.91 Å and 3 Sr (2 at 3.10 and 1 at 3.13 Å)"}, "lowest_mixture_of_other_formulas": [{"formula": "SrThP2", "space_group": "R-3m", "share_of_atoms": 0.5, "formation_energy_eV_per_atom": -1.625, "structure_is_from": "Alexandria"}, {"formula": "SrCeP2", "space_group": "R-3m", "share_of_atoms": 0.5, "formation_energy_eV_per_atom": -1.504, "structure_is_from": "Alexandria"}], "energy_above_that_mixture_meV_per_atom": 2}, "structure": {"cell": {"a": 7.326, "b": 4.232, "c": 7.382, "beta": 109.34}, "sites": [["Sr", "1a", 0, 0, 0], ["Sr", "1e", 0.5, 0.5, 0], ["Ce", "1f", 0, 0.5, 0.5], ["Th", "1g", 0.5, 0, 0.5], ["P", "2m", 0.2366, 0, 0.7203], ["P", "2n", 0.2555, 0.5, 0.2762]], "relaxed_in": "r²SCAN+rVV10", "before_relaxation": {"source": "a calculated one from the Alexandria database", "space_group": "P2/m", "cell": {"a": 7.351, "b": 4.244, "c": 7.402, "beta": 109.35}, "sites": [["Sr", "1a", 0, 0, 0], ["Sr", "1e", 0.5, 0.5, 0], ["Ce", "1f", 0, 0.5, 0.5], ["Th", "1g", 0.5, 0, 0.5], ["P", "2m", 0.2367, 0, 0.7191], ["P", "2n", 0.2564, 0.5, 0.2775]]}}, "notes_on_the_results": {"notes": ["Through its 6 P, Sr1 shares edges with 6 Sr, 4 Ce and 2 Th, and corners with 6 Th. Through its 6 P, Sr2 shares edges with 6 Sr, 2 Ce and 4 Th, and corners with 6 Ce. Through its 6 P, Ce shares edges with 6 Sr, 2 Ce and 4 Th, and corners with 6 Sr. Through its 6 P, Th shares edges with 6 Sr, 4 Ce and 2 Th, and corners with 6 Sr.", "The formation energy is relative to fcc Sr (ferromagnetic in r²SCAN+rVV10, unlike the real metal; the moments lower that metal by about 8 meV per Sr atom), fcc Ce, fcc Th and black P (measured enthalpies usually start from red P or else from white P, which lies higher).", "No moments survive from a start with parallel spins.", "The band gap is indirect, from Γ to the zone-boundary point k = (0.5, 0, −0.5). The least direct gap lies at a point near k = (0.06, 0, −0.06). Here k is in the reciprocal axes of the conventional cell.", "At its size, the gap in r²SCAN+rVV10 is typically 20 to 40% too narrow, by our tests, and can be under half the real one.", "Its Ce comes out tetravalent, with no moment, which is doubtful in a compound without N, O, F or Cl: in our tests Ce was trivalent in all 30 such compounds that had a gap and a measured structure, though most of their formulas ask for that. So the real crystal, if it exists, may have moments on Ce, and then a narrower gap or none, whatever the method's usual error."]}, "run_times": {"relaxation_and_ground_state": ["The learned potential PET-MAD, first guess at the structure, which DFT may not use (8 atoms): 10 s on 4 vCPUs (Intel Xeon).", "Our DFT code, r²SCAN+rVV10 single point, 3 runs (8 atoms): from 8 s (54 k-points) to 20 s (200 k-points) on 4 vCPUs, summing to 38 s.", "Our DFT code, r²SCAN+rVV10 single point (8 atoms, 256 k-points): 11 s on 16 vCPUs (Intel Xeon).", "Our DFT code, r²SCAN+rVV10 relaxation (8 atoms, 100 k-points, 4 steps): 7 s on 16 vCPUs (Intel Xeon).", "Our DFT code, r²SCAN+rVV10 single point with band energies (8 atoms, 120 k-points, bands at 185 k-points): 9 s on 16 vCPUs (AMD EPYC).", "Our DFT code, r²SCAN+rVV10 single point with band energies, 2 runs (8 atoms, 120 k-points, bands at 10 k-points): 7 to 13 s each on 4 vCPUs (AMD EPYC).", "Our DFT code, r²SCAN+rVV10+SOC single point with band energies (8 atoms, 54 k-points, bands at 14 k-points): 8 s on 16 vCPUs (AMD EPYC).", "Together these used 14 vCPU-minutes."]}}